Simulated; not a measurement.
{"formula": "ZnIn2SnP4", "space_group": "I-42m", "property": "point defect", "of": {"defect": "C on P's site"}, "method": {"name": "r²SCAN supercell at one k-point, searched from several starting structures in PBEsol, corrected for its size, and set against HSE06's band edges", "program": "VASP 6.6.1, with our DFT code for the band edges and the permittivity, and pydefect 0.10.1 for the correction", "known_error": "Twenty-four acceptors' levels were 0.26 eV from measured ones on average, and mostly too deep; formation energies were 0.5 eV off for Schottky and Frenkel pairs, nearly all in halides, and a like calculation of neutral oxygen vacancies was 0.8 eV off."}, "notes": ["Only the nearest neighbours are listed, so longer bonds may be left out."], "caution": "Some of these results are doubtful; see the notes after them.", "values": {"host_band_gap_eV": 1.46, "stable_charges": [0, -1], "transition_levels": [{"charges": "0/-1", "above_valence_band_eV": 0.03, "below_conduction_band_eV": 1.42, "kind": "shallow acceptor"}], "formation_energy_with_fermi_level_at_valence_band_top_eV": {"0": 3.24, "-1": 3.27}, "formation_energy_with_fermi_level_in_mid_gap_eV": 2.54, "growth_for_these_energies": {"favours_the_defect": "most", "chemical_potentials_from_elements_at_0_K_eV": {"C": 0.0, "P": -0.48}, "in_equilibrium_with": ["the phases into which the crystal would decompose, in its place", "elemental C", "elemental Sn", "solid ZnSnP₂ from the Materials Project", "solid Zn₃P₂ from the Materials Project"]}}, "structure": {"cell": {"a": 5.775, "c": 11.587}, "sites": [["Zn", "2a", 0, 0, 0], ["In", "4d", 0, 0.5, 0.25], ["Sn", "2b", 0, 0, 0.5], ["P", "8i", 0.2401, 0.2401, 0.1189]], "relaxed_in": "r²SCAN", "starting_structure": "a calculated one, made by putting other elements into a structure from the Materials Project or the Crystallography Open Database and relaxing it with the learned potential PET-OMat"}, "ground_state": {"method": "r²SCAN", "program": "our DFT code", "energy_above_hull_meV_per_atom": 8, "magnetic_order": "none"}, "notes_on_the_results": {"notes": ["Charges from +3 to −1 were calculated, in a supercell of 48 atoms whose images lie 10.8 Å apart. There, at one mean-value k-point, away from Γ, VASP relaxed 16 defect structures with PBEsol, and then, with r²SCAN, the best at each charge that the defect held. A relaxation stops, often at its first step in the second functional, once it is predicted to gain under 4 meV more in the first or 8 meV in the second, and that gain is counted. One that runs out of steps may have up to 50 meV left. The size correction (after Kumagai and Oba) uses a static permittivity of 12.8.", "Aligned by the mean electrostatic potential, HSE06's valence-band top lies 0.26 eV below r²SCAN's, and its conduction-band bottom 0.12 eV above r²SCAN's, whose gap is 1.08 eV with the supercell's settings. These values leave out spin–orbit coupling, which narrows the ground state's gap by 0.03 eV. Unless it is said below, a deep level stays put while those edges move, so its depth changes by that edge's shift.", "The level (0/−1) is shallow: no deeper state of its hole was found by a search that began in PBEsol, and a hydrogen-like model with a calculated band mass of 0.41 free-electron masses binds it by roughly 0.034 eV.", "At a charge of −1, it has 1 Zn at 2.06 Å, 1 Sn at 2.18 Å and 2 In at 2.23 Å, where P had 1 Zn at 2.40 Å, 1 Sn at 2.53 Å and 2 In at 2.55 Å.", "These energies put the crystal 8 meV per atom above its competing phases of other formulas, which is within the functional's error, so it is taken as level with them, which narrows the chemical potentials' range or fixes them.", "With the Fermi level at the valence-band top, the formation energy is 4.56 eV at a charge of +3, 4.22 eV at +2 and 4.34 eV at +1. By these runs those charges are never stable, and in a larger cell the defect may not keep them.", "The remaining notes are on the crystal's structure and ground state.", "At its size, the gap in r²SCAN is typically 20 to 40% too narrow, by our tests, and can be under half the real one."]}, "run_times": {"this_property": ["Our DFT code, r²SCAN single point (8 atoms, 75 k-points): 7 s on 4 vCPUs (AMD EPYC).", "Our DFT code, HSE06 single point with band energies (8 atoms, 75 k-points, bands at 3 k-points): 55 s on 16 vCPUs (AMD EPYC).", "Our DFT code, r²SCAN single point with band energies (8 atoms, 5×5×5 k-mesh, bands at 4 k-points): 8 s on 4 vCPUs (AMD EPYC).", "Our DFT code, r²SCAN DFPT Γ-point phonons, permittivity and Born charges with their ground state (8 atoms, 147 k-points, 8×8×8 k-mesh for the density and further k-points of its own for the field's response): 92 s on 16 vCPUs (AMD EPYC).", "pydefect, finite-size charge corrections, 17 runs: 2 to 4 s each on 4 vCPUs (AMD EPYC), summing to 50 s.", "Its runs, timed or not, include those on the perfect crystal, and any on an element, but not those behind its hull of competing phases."]}}